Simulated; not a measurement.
{"formula": "Hf2Co3Ru", "space_group": "P6_3/mmc", "property": "electric field gradients and quadrupole couplings", "method": {"name": "r²SCAN", "program": "dft", "known_error": "In our tests on 74 crystals, none a known magnet or with a U, 83 quadrupole couplings lay typically 10% from the measured ones, but small ones can be far off, and in four salts with nearly degenerate d orbitals Fe's Mössbauer splittings were mostly 1.6 to 3 times too large."}, "notes": ["The gradients are for atoms at rest. Vzz is the tensor's principal value of largest size. A coupling is the size of eQVzz/h, for the isotope's tabulated quadrupole moment Q (Stone, IAEA, INDC(NDS)-0833, 2021).", "Spin–orbit coupling is left out, which can move the gradients at and beside Hf. In our tests it moved some heavy elements' by next to nothing, and Bi's in Bi₂Se₃ by over half.", "The remaining notes are on the crystal's structure and ground state.", "r²SCAN puts the magnetic metals Cr, Fe and Co too low in energy beside many of their compounds, so one that has been made can seem unstable, most of all where that element is among its competing phases.", "r²SCAN can give a metal moments that are too large, or that the real one lacks, and can choose the wrong order."], "caution": "Some of these results are doubtful; see the notes after them.", "structure": {"cell": {"a": 4.818, "c": 8.524}, "sites": [["Hf", "4f", "1/3", "2/3", 0.0726], ["Co", "6h", 0.829, 0.658, 0.25], ["Ru", "2a", 0, 0, 0]], "relaxed_in": "r²SCAN", "starting_structure": "a calculated one from the Alexandria database"}, "values": {"sites": {"Hf": {"Vzz_1e21_V_per_m2": 1.31, "asymmetry": 0.0, "isotope": "177Hf", "quadrupole_coupling_size_MHz": 107, "highest_NQR_line_MHz": 22.8}, "Co": {"Vzz_1e21_V_per_m2": 0.9, "asymmetry": 0.24, "Vzz_axis": "at 31° to its shortest bond (to Co)", "isotope": "59Co", "quadrupole_coupling_size_MHz": 9.11, "highest_NQR_line_MHz": 1.94}, "Ru": {"Vzz_1e21_V_per_m2": -4.08, "asymmetry": 0.0, "isotope": "101Ru", "quadrupole_coupling_size_MHz": 45.3, "highest_NQR_line_MHz": 13.6}}}, "ground_state": {"method": "r²SCAN", "program": "dft", "energy_above_hull_meV_per_atom": 130, "magnetic_order": "antiferromagnetic"}, "notes_on_the_results": {"notes": ["By Löwdin's projections, Co's d orbitals hold 7.77 electrons, and dxy + dx²−y² − (dxz + dyz)/2 − dz² is +0.12, with z along the axis of Vzz. These counts move charge from anions to cations, so they compare only between sites with like neighbours, and to about 0.03 electron. A positive imbalance makes Vzz more positive, but uneven p orbitals, which aren't counted, often outweigh it.", "At Hf and Ru, a coarser mesh of k-points may change the gradient by up to a quarter, or by 0.04 × 10²¹ V/m² where it is small.", "The gradients are those of the magnetic state, whose order, uneven filling of the orbitals or slight distortion can give a site a gradient or an asymmetry that the structure's symmetry forbids. Where it makes a site's atoms differ, the largest is given. Vzz runs from +0.56 to +1.31 at Hf and from −4.08 to −2.00 at Ru. An NQR line leaves out the hyperfine field of that order, which would split it."]}, "run_times": {"this_property": ["r²SCAN single point with electric field gradients, 2 runs (24 atoms, spin-polarised): 2.4 min (300 k-points) and 5.0 min (676 k-points) on 16 vCPUs (Intel Xeon).", "r²SCAN single point (24 atoms, 300 k-points, spin-polarised): 2.9 min on 16 vCPUs (Intel Xeon).", "Together these used 2.7 vCPU-hours."]}}